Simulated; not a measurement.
{"formula": "Ti2V2O7", "space_group": "C2/m", "property": "surface energy and band edges", "of": {"face": "(0 1 0)", "termination": "VO2, with Ti2O3 at 1.57 Å beneath it as cut"}, "method": {"name": "r²SCAN+U (U = 1.4 eV on Ti and 1 eV on V) on a slab", "program": "dft"}, "notes": ["The cut breaks 12.7 V–O (1.98 Å) bonds per nm², for the two new faces together.", "In the slab, the orbitals that have a U started from the crystal's own filling. The free atoms were slightly shaken. The outer ions' other fillings weren't searched, and one may lie lower.", "The slab is bare and stoichiometric. A learned potential (PET-OMat) chose its cut and starting positions, from which r²SCAN+U relaxed it.", "The remaining notes are on the crystal's structure and ground state.", "In our tests on oxides, the gap in r²SCAN with a U missed measured ones by 0.5 eV on average, and was about as often too wide as too narrow.", "r²SCAN+U can choose the wrong magnetic order, or give one to a crystal that really has none."], "caution": "Some of these results are doubtful; see the notes after them.", "structure": {"cell": {"a": 6.231, "b": 8.45, "c": 5.125, "beta": 98.86}, "sites": [["Ti", "4i", 0.2597, 0, 0.3989], ["V", "4g", 0, 0.3115, 0], ["O", "2c", 0, 0, 0.5], ["O", "4i", 0.4307, 0, 0.7421], ["O", "8j", 0.2333, 0.1845, 0.2061]], "relaxed_in": "r²SCAN+U (U = 1.4 eV on Ti and 1 eV on V)", "starting_structure": "a calculated one from the Alexandria database", "slab": {"atoms": 44, "thickness_A": 16.9, "surface_cell": {"a": 5.13, "b": 6.23, "gamma": 98.9}}}, "values": {"surface_energy_J_per_m2": null, "ionisation_energy_eV": null, "electron_affinity_eV": null}, "ground_state": {"method": "r²SCAN+U", "program": "dft", "energy_above_hull_meV_per_atom": 89, "magnetic_order": "antiferromagnetic"}, "notes_on_the_results": {"notes": ["The slab, or the cell that it's set against, may not have kept the crystal's state of spins and orbitals. So its figures are unreliable, and none is given as a value."], "on_the_method": {"known_error": "None applies, since it gives no value."}}, "run_times": {"this_property": ["The learned potential PET-OMat, first guess at the structure, which DFT may not use (22 atoms): 11 s on 4 vCPUs (AMD EPYC).", "The learned potential PET-OMat, screening and relaxations of candidate slabs, 4 runs: from 80 s (at most 96 atoms, 1 face) to 7.0 min (at most 96 atoms, 9 faces) on 16 vCPUs, summing to 16 min.", "r²SCAN+U relaxation in a fixed cell, 7 runs (spin-polarised): from 52 s (22 atoms, 40 k-points, 10 steps) to 4.0 min (44 atoms, 12 k-points, cell with vacuum, 17 steps) on 16 vCPUs (AMD EPYC), summing to 18 min.", "r²SCAN+U single point, 8 runs (spin-polarised): from 10 s (22 atoms, 48 k-points) to 1.7 min (66 atoms, 18 k-points, cell with vacuum) on 16 vCPUs (AMD EPYC), summing to 7.0 min.", "r²SCAN+U single point (22 atoms, 40 k-points, spin-polarised): 43 s on 4 vCPUs (AMD EPYC).", "r²SCAN+U single point with band energies (22 atoms, 36 k-points, bands at 1 k-point, spin-polarised): 26 s on 4 vCPUs (AMD EPYC).", "HSE06 single point with band energies (22 atoms, 36 k-points, bands at 4 k-points, spin-polarised): 61 s on 16 vCPUs (AMD EPYC).", "Together these used 11 vCPU-hours.", "These runs were for 4 cuts of its faces together."]}}